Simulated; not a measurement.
{"formula": "TlNiPdF5", "space_group": "Imma", "property": "relaxed structure and formation energy", "method": {"name": "r²SCAN+U (U = 2.4 eV on Ni)", "program": "our DFT code", "known_error": "On oxides and halides with a U in our tests, it missed measured formation enthalpies by 0.03 eV per atom and volumes by 1% on average. Its competing phases and elements may have used any of our builds. Put on one zero, their energies agreed within 0.13 meV per atom in nine of ten, but about one magnetic run in fifty ended in another state."}, "notes": ["A learned potential took the relaxation's first steps, and DFT finished it. No distortion of lower symmetry was looked for, except any that an order of spins or orbitals brings, so the crystal may be unstable against one.", "The values with spin–orbit coupling rest on a further run, with no atom moved and the spins started along c. All the others leave it out. In our tests on six compounds, our DFT code and VASP differed by 0.01 eV per atom on average in the coupling's effect on the formation energy.", "The hull is built from a list of measured and predicted phases of these elements, in the same method. Most of those were relaxed by a learned potential and then loosely by DFT, which in a few left the potential's cell as it was.", "The energies of the metals with a U, and of O₂, F₂ and Cl₂, each have a shift that is fitted to measured formation enthalpies.", "In our tests on fluorides of Cr and Co, the method favoured the metal's higher valence by about 0.2 eV per metal atom, which bears on the energy above the hull.", "A label such as F1 counts that element's sites, in the structure's order.", "Our list of phases has no other structure of this formula, so none was compared.", "In our tests on five chlorides and bromides, the gap in r²SCAN with a U was up to 1.5 eV too narrow. We have tested no fluoride, whose gap may be several eV too narrow.", "r²SCAN+U can choose the wrong magnetic order, or give one to a crystal that really has none."], "structure": {"cell": {"a": 6.089, "b": 7.457, "c": 10.583}, "sites": [["Tl", "4e", 0, 0.25, 0.6079], ["Ni", "4a", 0, 0, 0], ["Pd", "4c", 0.25, 0.25, 0.25], ["F", "4e", 0, 0.25, 0.9316], ["F", "16j", 0.2457, 0.0622, 0.1186]], "relaxed_in": "r²SCAN+U (U = 2.4 eV on Ni)", "before_relaxation": {"source": "a calculated one, made by putting other elements into a structure from the Materials Project or the Crystallography Open Database and relaxing it with the learned potential PET-OMat", "space_group": "Imma", "cell": {"a": 6.251, "b": 7.484, "c": 10.763}, "sites": [["Tl", "4e", 0, 0.25, 0.6182], ["Ni", "4a", 0, 0, 0], ["Pd", "4c", 0.25, 0.25, 0.25], ["F", "4e", 0, 0.25, 0.9298], ["F", "16j", 0.2428, 0.0614, 0.1196]]}}, "values": {"formation_energy_eV_per_atom": -1.91, "energy_above_hull_meV_per_atom": 13, "band_gap_eV": 0.69, "gap_is_direct": true, "least_direct_gap_eV": 0.69, "density_g_per_cm3": 6.42, "volume_Å3_per_atom": 15.02, "magnetic_order": "antiferromagnetic", "kind_of_order_is_decided_in_this_method": true, "net_moment_μB_per_formula_unit": 0.0, "formation_energy_with_spin_orbit_eV_per_atom": -1.885, "band_gap_with_spin_orbit_eV": 0.68, "dimensions_of_bonding": 3, "is_polar": false, "nearest_neighbours_Å": {"Pd–F": 1.97, "Ni–F": 2.0, "Tl–F": 2.8}, "neighbours": {"Tl": "10 F (4 at 2.80, 2 at 3.07 and 4 at 3.18 Å) [1 more F at 3.43 Å]", "Ni": "6 F (2 at 2.00 and 4 at 2.01 Å) [NiF₆ octahedron, angles 84 to 96°]", "Pd": "4 F at 1.97 Å and 2 Pd at 3.04 Å [PdF₄ square]", "F1": "2 Ni at 2.00 Å (138° apart) and 2 Tl at 3.07 Å", "F2": "1 Pd at 1.97 Å, 1 Ni at 2.01 Å (Pd–F–Ni 128°) and 2 Tl at 2.80 and 3.18 Å"}, "shortest_distances_of_other_pairs_Å": {"Ni–Pd": 3.58, "Ni–Ni": 3.73, "Tl–Ni": 3.75}, "lowest_mixture_of_other_formulas": [{"formula": "TlPdF3", "space_group": "Pm-3m", "share_of_atoms": 0.625, "formation_energy_eV_per_atom": -1.69, "structure_is_from": "the Materials Project"}, {"formula": "NiF2", "space_group": "P4_2/mnm", "share_of_atoms": 0.375, "formation_energy_eV_per_atom": -2.309, "structure_is_from": "the Materials Project"}], "energy_above_that_mixture_meV_per_atom": 13}, "notes_on_the_results": {"notes": ["Through its 10 F, Tl shares faces with 2 Tl and 4 Ni, edges with 2 Pd, and corners with 2 Tl and 4 Pd. Through its 6 F, Ni shares faces with 4 Tl, and corners with 2 Ni (Ni–F–Ni 138°) and 4 Pd. Through its 4 F, Pd shares edges with 2 Tl, and corners with 4 Tl and 4 Ni.", "The formation energy is relative to hcp Tl, Ni's fitted energy, fcc Pd (ferromagnetic in r²SCAN, unlike the real metal; the moments lower that metal by about 10 meV per Pd atom) and F₂'s fitted energy.", "Occupations of the d shells' natural orbitals, out of 1 for each spin, with U = 2.4 eV on Ni: Ni, majority 1.00 × 3, 0.99 × 2 and minority 1.00 × 2, 0.99, 0.11, 0.10.", "The band gap is direct, at Γ."]}, "run_times": {"relaxation_and_ground_state": ["The learned potential PET-OMat, first guess at the structure, which DFT may not use (16 atoms): 9 s on 4 vCPUs (AMD EPYC).", "Our DFT code, r²SCAN+U single point, 5 runs (16 atoms): from 19 s (45 k-points, spin-polarised) to 28 s (96 k-points, spin-polarised, light settings) on 4 vCPUs (Intel Xeon), summing to 1.9 min.", "Our DFT code, r²SCAN+U single point, 8 runs (spin-polarised): from 13 s (16 atoms, 75 k-points, light settings) to 95 s (32 atoms, 54 k-points, light settings) on 16 vCPUs (Intel Xeon), summing to 4.7 min.", "Our DFT code, r²SCAN+U relaxation, 3 runs (16 atoms, spin-polarised): from 11 s (72 k-points, 7 steps) to 45 s (160 k-points, 4 steps) on 16 vCPUs, summing to 83 s.", "Our DFT code, r²SCAN+U single point with band energies, 3 runs (16 atoms, spin-polarised): from 10 s (48 k-points, bands at 12 k-points) to 88 s (160 k-points, bands at 164 k-points) on 16 vCPUs (Intel Xeon), summing to 2.0 min.", "Our DFT code, r²SCAN+U+SOC single point with band energies (16 atoms, 48 k-points, bands at 12 k-points): 28 s on 16 vCPUs (Intel Xeon).", "Together these used 2.4 vCPU-hours."]}}